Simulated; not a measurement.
{"material": "amorphous Si₃₂Ge₂₉Se₃₉", "family": "selector and phase-change alloys", "design": {"base": "Se", "second": "Ge", "second_percent": 29, "third": "Si", "third_percent": 32, "fourth": null, "fourth_percent": 0}, "nominal_atomic_percent": {"Ge": 29.0, "Se": 39.0, "Si": 32.0}, "method": "One cell of this glass, which learned potentials quenched from the melt and DFT then relaxed. One cell's values scatter about the glass's. The melts were cooled under a load, which was chosen to bring six trial glasses near their measured densities. So fast a quench leaves more disorder than a real glass has, and the composition may really crystallise or unmix. VASP then calculated the cells in r²SCAN+rVV10 at one k-point, without spin. A cell counts as relaxed if no force is over 0.15 eV/Å. A learned potential proposes how the ions follow a strain or a field, and directions in which it slides are pinned. That can leave one cell's modulus a fifth too high. The moduli are Voigt's averages, an upper bound. Neighbours are counted within 0.4 Å of the sum of their covalent radii but not across four-membered rings, and their means are over the atoms. The mean bond length averages each kind of bond's median. The formation energy is from the elements' crystals and molecules, whose runs had their own cutoff and k-meshes, with no correction. The electrons' responses are plain r²SCAN's. The spectrum is of independent electrons on a finer mesh, with the empty bands raised by HSE06's shift. Tauc's line is fitted where α is 100,000 to 400,000 per cm. The index is at 1550 nm, from that spectrum alone. The index leaves out the defects' absorption, below the Tauc gap or under 0.25 eV in r²SCAN. A nearly gapless cell's index can be a fifth from the others'.", "check_against_measurements": {"summary": "Against measurements on chalcogenide films and glasses, this method's mean error, and its root-mean-square error in a change, were: density 3% low and 4% (32 cases, and 1 with no value); Young's modulus 14% low and 20% (32 cases); index 7% high and 11% (18 cases); dielectric constant κ 4% high and 24% (8 cases, and 2 with no value); Tauc gap 22% low and 29% (27 cases). Over amorphous materials of all sorts, they were 1% high and 2% for 50 bond lengths, and 1% high and 13% for 53 coordination numbers. Between like materials the Tauc gap did no better than predicting no change. There were too few cases to judge dielectric constant κ. No formation energy or thermal conductivity was compared.", "properties": {"density": {"bar": "met", "least_change_taken_as_resolved": "10%"}, "Young's modulus": {"bar": "missed, with an error in a change of 20%, against a bar of 13% and 44% for predicting no change", "least_change_taken_as_resolved": "22%"}, "refractive index": {"bar": "missed, with an error in a change of 11%, against a bar of 3.5% and 22% for predicting no change", "least_change_taken_as_resolved": "13%"}, "mean bond length": {"bar": "missed, with an error in a change of 2.7% among films, against a bar of 2% and 22% for predicting no change", "least_change_taken_as_resolved": "4%"}, "mean coordination number": {"bar": "missed, with an error in a change of 13% (15% among films), against a bar of 10% and 69% for predicting no change", "least_change_taken_as_resolved": "17%"}}, "failed": {"Tauc gap, between like materials": "an error in a change of 29%, against a bar of 9% and 24% for predicting no change"}}, "atoms_in_the_cell": {"Ge": 29, "Se": 39, "Si": 32}, "density_g_per_cm3": 4.032, "youngs_modulus_gpa": 49.484, "mean_coordination": 3.2, "mean_bond_length_angstrom": 2.392, "formation_energy_ev_per_atom": -0.11, "static_dielectric_constant": 12.602, "refractive_index": 3.215, "tauc_gap_ev": 1.158, "bulk_modulus_gpa": 32.195, "shear_modulus_gpa": 19.892, "electronic_dielectric_constant": 9.537, "hse06_gap_between_levels_at_gamma_ev": 0.943, "failures": [], "structure_from_the_learned_potential": {"cubic_cell_side_angstrom": 13.612, "positions_angstrom": {"Ge": [[2.818, 1.693, 10.3], [2.876, 5.146, 8.819], [3.643, 0.07, 13.052], [11.03, 11.42, 1.1], [8.479, 6.84, 2.438], [3.982, 3.012, 8.595], [12.299, 7.096, 11.5], [8.408, 6.511, 6.795], [10.269, 11.085, 7.764], [9.846, 9.983, 11.654], [5.366, 6.904, 4.962], [2.294, 4.687, 5.133], [12.475, 0.584, 9.131], [3.22, 2.693, 6.273], [6.158, 4.211, 8.71], [7.993, 11.286, 1.601], [3.702, 5.781, 3.455], [7.739, 7.707, 4.688], [10.887, 10.175, 5.49], [2.128, 6.381, 6.867], [11.328, 6.456, 6.781], [9.254, 11.067, 3.81], [4.086, 9.618, 10.29], [6.26, 13.541, 5.949], [7.437, 8.202, 8.478], [10.508, 1.662, 7.84], [4.372, 1.294, 4.57], [8.532, 13.139, 4.894], [8.215, 4.843, 10.251]], "Se": [[7.423, 10.013, 5.06], [11.065, 7.912, 4.821], [10.386, 4.525, 9.231], [1.479, 12.635, 12.881], [5.612, 2.781, 3.119], [5.246, 12.728, 0.924], [11.836, 12.985, 2.857], [7.181, 1.885, 7.194], [1.238, 5.11, 10.472], [8.744, 1.5, 3.597], [6.37, 1.182, 10.994], [6.353, 5.045, 6.362], [10.894, 8.386, 8.457], [4.791, 9.686, 2.733], [6.78, 6.376, 0.794], [11.01, 2.587, 1.027], [13.097, 11.049, 5.477], [2.458, 0.588, 3.219], [4.86, 6.157, 9.884], [12.209, 2.79, 4.61], [7.846, 11.026, 10.823], [1.904, 7.3, 2.934], [3.342, 7.478, 13.125], [1.045, 1.895, 6.795], [10.219, 7.928, 1.267], [12.885, 5.454, 2.505], [11.768, 11.369, 11.582], [12.148, 4.976, 12.563], [8.756, 3.508, 12.154], [9.432, 0.513, 9.756], [1.093, 10.765, 2.454], [9.177, 4.775, 3.489], [12.251, 1.716, 11.306], [0.879, 2.536, 0.253], [4.38, 3.936, 13.348], [10.412, 13.227, 6.407], [9.262, 13.098, 0.363], [13.163, 8.157, 13.466], [2.951, 12.009, 6.021]], "Si": [[4.942, 9.043, 12.533], [7.975, 10.571, 8.527], [3.91, 3.845, 2.009], [10.237, 7.892, 10.59], [0.449, 3.892, 3.753], [3.929, 7.965, 6.604], [1.877, 2.629, 2.316], [0.46, 7.177, 9.828], [0.644, 10.691, 8.89], [2.091, 10.77, 0.39], [11.228, 3.947, 2.879], [7.124, 8.038, 12.81], [0.006, 7.296, 7.493], [1.246, 0.722, 8.744], [10.891, 3.579, 11.258], [1.67, 9.162, 10.387], [2.624, 9.391, 3.445], [8.006, 7.232, 10.677], [2.302, 12.253, 8.249], [5.065, 8.147, 8.668], [2.85, 2.326, 12.744], [2.61, 9.735, 5.791], [6.292, 12.195, 8.06], [8.853, 9.425, 0.166], [0.522, 9.517, 6.859], [4.41, 0.01, 10.836], [12.141, 11.768, 9.33], [7.315, 0.479, 9.031], [1.555, 8.919, 12.705], [4.408, 10.614, 0.653], [10.227, 0.731, 2.082], [4.335, 11.827, 9.367]]}}, "structure_relaxed_by_dft": {"cubic_cell_side_angstrom": 13.583, "positions_angstrom": {"Ge": [[2.84, 1.694, 10.282], [2.829, 5.108, 8.767], [3.618, 0.064, 13.028], [11.056, 11.396, 1.128], [8.475, 6.842, 2.493], [4.01, 3.005, 8.555], [12.269, 7.046, 11.455], [8.408, 6.378, 6.887], [10.223, 11.041, 7.718], [9.838, 9.952, 11.614], [5.353, 6.896, 4.941], [2.329, 4.673, 5.119], [12.419, 0.612, 9.067], [3.26, 2.647, 6.241], [6.12, 4.285, 8.714], [7.979, 11.245, 1.602], [3.695, 5.822, 3.422], [7.757, 7.639, 4.786], [10.886, 10.121, 5.493], [2.153, 6.395, 6.824], [11.396, 6.333, 6.753], [9.228, 10.992, 3.818], [4.059, 9.58, 10.253], [6.236, 13.475, 5.903], [7.42, 8.154, 8.441], [10.469, 1.753, 7.765], [4.404, 1.269, 4.536], [8.491, 13.084, 4.869], [8.205, 4.81, 10.252]], "Se": [[7.383, 9.964, 5.084], [11.03, 7.879, 4.803], [10.385, 4.512, 9.249], [1.412, 12.653, 12.901], [5.642, 2.849, 3.173], [5.219, 12.686, 0.938], [11.869, 12.984, 2.834], [7.131, 1.849, 7.148], [1.139, 5.04, 10.38], [8.723, 1.474, 3.571], [6.37, 1.094, 11.027], [6.314, 5.01, 6.333], [10.872, 8.336, 8.437], [4.763, 9.61, 2.705], [6.729, 6.41, 0.862], [10.994, 2.568, 1.0], [13.069, 11.07, 5.51], [2.499, 0.598, 3.163], [4.799, 6.143, 9.881], [12.212, 2.77, 4.569], [7.807, 10.972, 10.805], [1.821, 7.315, 3.014], [3.272, 7.462, 13.079], [1.035, 1.928, 6.783], [10.195, 7.907, 1.281], [12.879, 5.438, 2.472], [11.714, 11.391, 11.527], [12.13, 4.959, 12.596], [8.746, 3.516, 12.18], [9.407, 0.59, 9.732], [1.083, 10.791, 2.463], [9.209, 4.789, 3.535], [12.238, 1.672, 11.297], [0.939, 2.6, 0.238], [4.495, 3.915, 13.338], [10.361, 13.226, 6.366], [9.279, 13.043, 0.347], [13.082, 8.177, 13.423], [2.884, 12.057, 5.991]], "Si": [[4.905, 9.014, 12.508], [7.945, 10.521, 8.501], [3.952, 3.868, 2.011], [10.206, 7.842, 10.559], [0.482, 3.894, 3.739], [3.948, 7.996, 6.562], [1.928, 2.655, 2.303], [0.443, 7.152, 9.755], [0.632, 10.686, 8.879], [2.045, 10.76, 0.384], [11.218, 3.941, 2.853], [7.081, 8.01, 12.795], [0.022, 7.284, 7.417], [1.232, 0.761, 8.732], [10.898, 3.547, 11.273], [1.644, 9.139, 10.364], [2.592, 9.394, 3.461], [7.964, 7.202, 10.664], [2.275, 12.261, 8.235], [5.055, 8.116, 8.64], [2.918, 2.361, 12.71], [2.608, 9.77, 5.791], [6.277, 12.161, 8.025], [8.82, 9.39, 0.153], [0.532, 9.514, 6.871], [4.4, 13.545, 10.818], [12.091, 11.747, 9.252], [7.294, 0.48, 9.009], [1.494, 8.933, 12.666], [4.362, 10.579, 0.646], [10.216, 0.724, 2.072], [4.316, 11.785, 9.303]]}}, "run_times": ["melt and quench on a learned NEP in LAMMPS, and an anneal on PET-MAD-S 1.6, 6 runs (100 atoms): 1,211 to 1,248 s each on 4 vCPUs (AMD EPYC).", "r²SCAN+rVV10 relaxation in VASP, 6 runs (100 atoms): 300 to 1,128 s each on 16 vCPUs (AMD EPYC, Intel Xeon).", "r²SCAN response to a field in VASP, 4 runs (100 atoms): 918 to 1,867 s each on 16 vCPUs (AMD EPYC, Intel Xeon).", "r²SCAN+rVV10 force constants in VASP, 4 runs (100 atoms): 436 to 519 s each on 16 vCPUs (AMD EPYC, Intel Xeon).", "r²SCAN+rVV10 elastic constants in VASP, 6 runs (100 atoms): 634 to 904 s each on 16 vCPUs (AMD EPYC, Intel Xeon).", "HSE06 levels in VASP, 4 runs (100 atoms): 158 to 271 s each on 16 vCPUs (AMD EPYC, Intel Xeon).", "r²SCAN optical spectrum in VASP, 4 runs (100 atoms): 531 to 734 s each on 16 vCPUs (AMD EPYC)."]}